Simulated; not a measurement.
{"formula": "CaFe3Ti4O12", "space_group": "Im-3", "property": "relaxed structure and formation energy", "method": {"name": "r²SCAN+U (U = 2.5 eV on Fe and 1.4 eV on Ti)", "program": "dft", "known_error": "On oxides and halides with a U in our tests, it missed measured formation enthalpies by 0.03 eV per atom and volumes by 1% on average. Its competing phases and elements may have used any of our builds. Put on one zero, their energies agreed within 0.13 meV per atom in nine of ten, but about one magnetic run in fifty ended in another state."}, "notes": ["A learned potential took the relaxation's first steps, and DFT finished it. No distortion of lower symmetry was looked for, except any that an order of spins or orbitals brings, so the crystal may be unstable against one.", "The hull is built from a list of measured and predicted phases of these elements, in the same method. Most of those were relaxed by a learned potential and then loosely by DFT, which in a few left the potential's cell as it was.", "The energies of the metals with a U, and of O₂, F₂ and Cl₂, each have a shift that is fitted to measured formation enthalpies.", "The measured crystal that matches it was made under high pressure, and may be only metastable at normal pressure.", "The formation energy is relative to fcc Ca, Fe's fitted energy, Ti's fitted energy and O₂'s fitted energy.", "Our list of phases has no other structure of this formula, so none was compared.", "In our tests on oxides, the gap in r²SCAN with a U missed measured ones by 0.5 eV on average, and was about as often too wide as too narrow.", "r²SCAN+U can choose the wrong magnetic order, or give one to a crystal that really has none."], "caution": "Some of these results are doubtful; see the notes after them.", "values": {"formation_energy_eV_per_atom": -2.779, "energy_above_hull_meV_per_atom": 29, "band_gap_eV": 1.55, "gap_is_direct": false, "least_direct_gap_eV": 1.59, "density_g_per_cm3": 4.69, "volume_Å3_per_atom": 10.46, "magnetic_order": "ferromagnetic", "kind_of_order_is_decided_in_this_method": false, "net_moment_μB_per_formula_unit": 12.0, "dimensions_of_bonding": 3, "is_polar": false, "nearest_neighbours_Å": {"Ti–O": 1.96, "Fe–O": 2.06, "Ca–O": 2.64}, "neighbours": {"Ca": "12 O at 2.64 Å [CaO₁₂ icosahedron]", "Fe": "8 O (4 at 2.06 and 4 at 2.78 Å) [FeO₄ square, angles 86 to 94°; 4 more O at 3.23 Å]", "Ti": "6 O at 1.96 Å [TiO₆ octahedron]", "O": "2 Ti at 1.96 Å, 2 Fe at 2.06 and 2.78 Å and 1 Ca at 2.64 Å"}, "shortest_distances_of_other_pairs_Å": {"Ca–Ti": 3.24, "Fe–Ti": 3.24, "Ca–Fe": 3.74, "Fe–Fe": 3.74, "Ti–Ti": 3.74}, "lowest_mixture_of_other_formulas": [{"formula": "FeTiO3", "space_group": "P-1", "share_of_atoms": 0.75, "formation_energy_eV_per_atom": -2.592, "structure_is_from": "the Materials Project"}, {"formula": "CaTiO3", "space_group": "Pnma", "share_of_atoms": 0.25, "formation_energy_eV_per_atom": -3.455, "structure_is_from": "the Materials Project"}], "energy_above_that_mixture_meV_per_atom": 29}, "structure": {"cell": {"a": 7.48}, "sites": [["Ca", "2a", 0, 0, 0], ["Fe", "6b", 0, 0.5, 0.5], ["Ti", "8c", 0.25, 0.25, 0.25], ["O", "24g", 0, 0.1882, 0.2986]], "relaxed_in": "r²SCAN+U (U = 2.5 eV on Fe and 1.4 eV on Ti)", "before_relaxation": {"source": "a measured one from the Crystallography Open Database", "space_group": "Im-3", "cell": {"a": 7.467}, "sites": [["Ca", "2a", 0, 0, 0], ["Fe", "6b", 0, 0.5, 0.5], ["Ti", "8c", 0.25, 0.25, 0.25], ["O", "24g", 0, 0.1869, 0.3011]]}}, "measured": ["Measured at an unlisted temperature: a = 7.467 Å (Leinenweber et al., Physics and Chemistry of Minerals 22, 251, 1995; COD 9006334). That crystal was made under high pressure. The relaxed volume is 0.5% larger. In the measured cell, the relaxed fractional coordinates put every atom within 0.03 Å of its measured place."], "notes_on_the_results": {"notes": ["Through its 12 O, Ca shares faces with 8 Ti, edges with 6 Fe, and corners with 12 Fe. Through its 8 O, Fe shares edges with 2 Ca, 4 Fe and 8 Ti, and corners with 4 Ca. Through its 6 O, Ti shares faces with 2 Ca, edges with 6 Fe, and corners with 6 Ti (Ti–O–Ti 145°).", "The relaxed crystal is itself among the listed phases, one from the Materials Project, and the Materials Project or the COD lists a sample in its space group.", "The magnetic order is undecided, since the lowest states are too close to rank with confidence.", "The gap depends on the order: in r²SCAN+U and on the same k-points, another state, with opposed spins and no net moment, has a gap that is 0.12 eV wider.", "Occupations of the d shells' natural orbitals, out of 1 for each spin, with U = 2.5 eV on Fe and 1.4 eV on Ti: Fe, majority 1.00 × 2, 0.99, 0.98 × 2 and minority 0.97, 0.15, 0.05, 0.04, 0.03; Ti, majority 0.29 × 2, 0.18 × 3 and minority 0.29 × 2, 0.18, 0.15 × 2.", "The electrons with a U may settle in several states, and this is the lowest that a search found in this cell.", "The band gap runs from the top of the valence bands at H in the minority spin to the bottom of the conduction bands at H in the other. The least direct gap within one spin lies at H."]}, "run_times": {"relaxation_and_ground_state": ["The learned potential PET-OMat, first guess at the structure, which DFT may not use (20 atoms): 7 s on 4 vCPUs (AMD EPYC).", "r²SCAN+U single point, 13 runs: from 6 s (20 atoms, 4×4×4 k-mesh, spin-polarised) to 30 s (40 atoms, 108 k-points, spin-polarised) on 4 vCPUs, summing to 3.3 min.", "r²SCAN+U single point, 2 runs (40 atoms, spin-polarised, light settings): 9 s (3×3×3 k-mesh) and 41 s (32 k-points) on 16 vCPUs (AMD EPYC).", "r²SCAN+U search for the lowest filling of the orbitals, 2 runs (20 atoms, 3×3×3 k-mesh, spin-polarised, light settings): 7 to 63 s each on 4 vCPUs.", "r²SCAN+U relaxation (20 atoms, 4×4×4 k-mesh, spin-polarised, 6 steps): 38 s on 4 vCPUs (Intel Xeon Platinum 8488C).", "r²SCAN+U single point with band energies, 2 runs (20 atoms, 6×6×6 k-mesh, spin-polarised): 21 s (bands at 4 k-points) and 51 s (bands at 23 k-points) on 4 vCPUs (Intel Xeon).", "Together these used 39 vCPU-minutes."]}}